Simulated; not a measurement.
{"formula": "NbO2", "space_group": "P2_1/c", "property": "point defect", "of": {"defect": "O vacancy", "site": ["O", "4e", 0.1242, 0.7281, 0.404]}, "method": {"name": "DD-RSH-CAM supercell at one k-point, with the atoms held where r²SCAN left them after a search in PBEsol, and corrected for its size", "program": "VASP 6.6.1, with our DFT code for the band gap and the permittivities, and pydefect 0.10.1 for the correction", "known_error": "Seven anion vacancies' levels were 0.2 eV from measured ones on average."}, "notes": ["Charges from +2 to −2 were calculated, in a supercell of 72 atoms whose images lie 9.7 Å apart. There, at one mean-value k-point, away from Γ, VASP relaxed eleven defect structures with PBEsol, and then, with r²SCAN, the best at each charge that the defect held. A relaxation stops, often at its first step in the second functional, once it is predicted to gain under 4 meV more in the first or 8 meV in the second, and that gain is counted. One that runs out of steps may have up to 50 meV left. The size correction (after Kumagai and Oba) uses a static permittivity of 20 to 34 by axis. Of two sites it is on the one that is lowest at a charge of 0, by 0.16 eV in PBEsol. Its other charges were started only there, and on another site its levels may differ."], "caution": "Some of these results are doubtful; see the notes after them.", "values": {"host_band_gap_eV": 1.13, "stable_charges": [1, 0], "further_charges_may_be_stable": true, "transition_levels": [{"charges": "+1/0", "above_valence_band_eV": 0.63, "below_conduction_band_eV": 0.5}]}, "structure": {"cell": {"a": 5.692, "b": 4.845, "c": 5.7, "beta": 116.53}, "sites": [["Nb", "4e", 0.2309, 0.0227, 0.2156], ["O", "4e", 0.1242, 0.7281, 0.404], ["O", "4e", 0.4045, 0.1997, 0.6083]], "relaxed_in": "r²SCAN", "starting_structure": "a calculated one from the Open Quantum Materials Database"}, "ground_state": {"method": "r²SCAN", "program": "our DFT code", "energy_above_hull_meV_per_atom": 0, "magnetic_order": "none"}, "notes_on_the_results": {"notes": ["VASP then ran DD-RSH-CAM on two of the defect's structures and on the perfect cell, with the atoms held. Those are the states that were stable in r²SCAN or might become so, and the hybrid hasn't tested any other charge. The valence-band top is the perfect cell's highest level, moved by r²SCAN's step from its k-point to the true top, and the gap of 1.1 eV is DD-RSH-CAM's by our DFT code. DD-RSH-CAM's share of exact exchange falls from 100% at short range to 9% at long range, which is the inverse of the crystal's electronic permittivity, and is half way between at 0.3 Å. Where a band edge is made of d levels whose shell isn't full, DD-RSH-CAM's gap can be far too wide: by 1 to 3 eV in the monoxides from MnO to NiO (Liu et al., 2020, J. Phys.: Condens. Matter 32, 015502). In our tests it is 0.7 eV too wide in TiO₂, whose shell is empty, and in LiCoO₂, whose cobalt has no moment, it is 6.5 eV where HSE06 gives 4.2.", "As the Fermi level rises through the gap, the defect's charge seems to go from +1 to 0. (+1/0) lies 0.63 eV above the valence-band top and 0.50 eV below the conduction-band bottom. No negative state was found to be stable in the gap.", "Counting from the valence-band top, the study from r²SCAN's energies, in HSE06's gap of 1.2 eV, has (+1/0) at 0.61 eV. That puts (+1/0) 0.57 eV below HSE06's conduction-band bottom.", "At a charge of 0, its 3 nearest Nb (at first 2.01 to 2.08 Å away) move about 0.1 Å inwards. At a charge of +1, with one unpaired electron and 46% of the atoms' spin on one Nb, its 3 nearest Nb (at first 2.01 to 2.08 Å away) move by under 0.05 Å on average.", "The study in r²SCAN has these doubts, which the hybrid hasn't tested. A separate search, for the crystal's doping limits, found this defect lower, with a formation energy at the valence-band top of −0.28 eV at a charge of +4, 1.06 eV at +2 and 3.05 eV at −1, though perhaps on another site. So a stable charge or a level may be missing or wrong here.", "Another form of this crystal is 1 meV per atom lower, so this one may be unstable to a distortion that this supercell can't hold.", "The remaining notes are on the crystal's structure and ground state.", "In r²SCAN, a gap as narrow as this crystal's is often half the real one, or less."]}, "run_times": {"this_property": ["Our DFT code, r²SCAN DFPT permittivity and Born charges with their ground state (12 atoms, 160 k-points, further k-points of its own for the field's response): 21 s on 16 vCPUs (AMD EPYC).", "Our DFT code, RPA@r²SCAN dielectric matrix at one q-point with its ground state (12 atoms, 6 k-points, 1,262 empty bands, 150 eV screening cutoff): 25 s on 16 vCPUs (AMD EPYC).", "Our DFT code, DD-RSH-CAM single point (12 atoms, 126 k-points): 1.8 min on 16 vCPUs (AMD EPYC).", "Our DFT code, DD-RSH-CAM's screened stand-in single point with band energies (12 atoms, 126 k-points, bands at 3 k-points): 1.9 min on 16 vCPUs (AMD EPYC).", "Our DFT code, r²SCAN single point (12 atoms, 64 k-points): 7 s on 4 vCPUs (AMD EPYC).", "Our DFT code, HSE06 single point with band energies (12 atoms, 126 k-points, bands at 3 k-points): 90 s on 16 vCPUs (AMD EPYC).", "Our DFT code, r²SCAN single point with band energies (12 atoms, 126 k-points, bands at 4 k-points): 9 s on 4 vCPUs (AMD EPYC).", "Our DFT code, r²SCAN DFPT Γ-point phonons, permittivity and Born charges with their ground state (12 atoms, 160 k-points, further k-points of its own for the field's response): 63 s on 16 vCPUs (AMD EPYC).", "pydefect, finite-size charge corrections, 11 runs: 2 to 3 s each on 4 vCPUs (AMD EPYC), summing to 28 s.", "Its runs, timed or not, include those on the perfect crystal, and the semilocal search for the defect's structures."]}}